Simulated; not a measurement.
{"formula": "Hg2CdZnS4", "space_group": "I-42m", "property": "point defect", "of": {"defect": "Zn vacancy"}, "method": {"name": "DD-RSH-CAM supercell at one k-point, with the atoms held where r²SCAN left them after a search in PBEsol, and corrected for its size", "program": "VASP 6.6.1, with our DFT code for the band gap and the permittivities, and pydefect 0.10.1 for the correction"}, "notes": ["Charges from +4 to −2 were calculated, in a supercell of 48 atoms whose images lie 10.8 Å apart. There, at one mean-value k-point, away from Γ, VASP relaxed 32 defect structures with PBEsol, and then, with r²SCAN, the best at each charge that the defect held. A relaxation stops, often at its first step in the second functional, once it is predicted to gain under 4 meV more in the first or 8 meV in the second, and that gain is counted. One that runs out of steps may have up to 50 meV left. The size correction (after Kumagai and Oba) uses a static permittivity of 12.9 to 16.5 by axis.", "VASP then ran DD-RSH-CAM on seven of the defect's structures and on the perfect cell, with the atoms held. Those are the states that were stable in r²SCAN or might become so, and the hybrid hasn't tested any other charge. The valence-band top is the perfect cell's highest level, moved by r²SCAN's step from its k-point to the true top, and the gap of 1.7 eV is DD-RSH-CAM's by our DFT code. These values leave out spin–orbit coupling, which hardly changes the ground state's gap. DD-RSH-CAM's share of exact exchange falls from 100% at short range to 14% at long range, which is the inverse of the crystal's electronic permittivity, and is half way between at 0.4 Å.", "At a charge of 0 or above, the vacancy's holes can bond the anions around it in many ways. So further starting structures brought those anions together, or moved one towards the empty site. The most promising new structures, if any, were also relaxed in r²SCAN, and count where it finds them clearly lower. A still lower one isn't ruled out.", "Only the nearest neighbours are listed, so longer bonds may be left out."], "caution": "Some of these results are doubtful; see the notes after them.", "values": {"host_band_gap_eV": 1.73, "stable_charges": [4, 2, 0, -2], "transition_levels": [{"charges": "+4/+2", "above_valence_band_eV": 0.63, "below_conduction_band_eV": 1.11}, {"charges": "+2/0", "above_valence_band_eV": 0.93, "below_conduction_band_eV": 0.8}, {"charges": "0/-2", "above_valence_band_eV": 1.15, "below_conduction_band_eV": 0.58}]}, "structure": {"cell": {"a": 5.783, "c": 11.514}, "sites": [["Hg", "4d", 0, 0.5, 0.25], ["Cd", "2a", 0, 0, 0], ["Zn", "2b", 0, 0, 0.5], ["S", "8i", 0.2349, 0.2349, 0.3835]], "relaxed_in": "r²SCAN", "starting_structure": "a calculated one from the Alexandria database"}, "ground_state": {"method": "r²SCAN", "program": "our DFT code", "energy_above_hull_meV_per_atom": 24, "magnetic_order": "none"}, "repeats": [{"of": "the study of a defect in DD-RSH-CAM", "report": ["Our DFT code repeated one DD-RSH-CAM run for each charge that counts, on the structure that was picked from VASP's runs, with its own PAW files. Counting from the valence-band top, it has (+4/+2) at 0.59 eV (0.63 eV); (+2/0) at 0.89 eV (0.93 eV); (0/−2) at 1.12 eV (1.15 eV). VASP's values are in brackets. The gap, the step from the supercell's k-point to the true valence-band top and the permittivity weren't repeated. Our DFT code's orbitals weren't examined, so VASP's runs decide which states count."], "run_times": {"this_calculation": ["Our DFT code, DD-RSH-CAM single point, 8 runs (1 k-point): from 4.0 min (47 atoms) to 15 min (47 atoms, spin-polarised, charged cell) on 16 vCPUs, summing to 58 min.", "pydefect, finite-size charge corrections, 6 runs: 2 to 3 s each on 4 vCPUs (Intel Xeon), summing to 13 s.", "Our DFT code, r²SCAN single point with band energies (8 atoms, 5×5×5 k-mesh, bands at 26 k-points): 11 s on 4 vCPUs (AMD EPYC).", "Together these used 15 vCPU-hours."]}}], "notes_on_the_results": {"notes": ["As the Fermi level rises through the gap, the defect's charge goes from +4 to +2, then 0, then −2. (+4/+2) lies 0.63 eV above the valence-band top and 1.11 eV below the conduction-band bottom. It takes more than one electron at once (negative U), and there the charge +3 lies 0.26 eV higher. (+2/0) lies 0.93 eV above the valence-band top and 0.80 eV below the conduction-band bottom. It takes more than one electron at once (negative U), and there the charge +1 lies 0.34 eV higher. (0/−2) lies 1.15 eV above the valence-band top and 0.58 eV below the conduction-band bottom. It takes more than one electron at once (negative U), and there the charge −1 lies 0.49 eV higher.", "Counting from the valence-band top, the study from r²SCAN's energies, in HSE06's gap of 1.4 eV, has (+4/+2) at 0.29 eV; (+2/0) at 0.55 eV; (0/−2) at 0.79 eV. That puts (+4/+2) 1.08 eV, (+2/0) 0.82 eV and (0/−2) 0.57 eV below HSE06's conduction-band bottom.", "At a charge of −2, its 4 nearest S (at first 2.34 Å away) move about 0.1 Å inwards. At a charge of 0, its 4 nearest S (at first 2.34 Å away) move by 0.1 to 0.5 Å inwards, and two S have formed a bond of 2.09 Å. At a charge of +2, one S atom nearby moves 2.2 Å, into the empty site, and then has 2 S at 2.08 Å. At a charge of +4, one S atom nearby moves 2.1 Å, into the empty site, and then has 2 S at 1.98 to 2.11 Å, while one other S atom moves 1.9 Å towards the site, and 4 atoms have between them formed 3 S–S bonds of 1.98 to 2.11 Å.", "At a charge of +1, DD-RSH-CAM leaves a force of 0.9 eV/Å, net of any in the perfect cell, on an atom of a localised state that misses being stable by 0.34 eV, so that state might gain up to some tenths of an eV by relaxing.", "The remaining notes are on the crystal's structure and ground state.", "Without spin–orbit coupling, a narrow gap in r²SCAN of a compound of Sb, Te, Hg or Tl can be too wide as well as too narrow."], "on_the_method": {"known_error": "This sort of defect wasn't checked systematically, but donors' levels deeper than 0.1 eV were 0.4 eV from measured ones on average, and anion vacancies' 0.2 eV."}}, "run_times": {"this_property": ["Our DFT code, r²SCAN DFPT permittivity and Born charges with their ground state (8 atoms, 200 k-points, further k-points of its own for the field's response): 29 s on 16 vCPUs (AMD EPYC).", "Our DFT code, RPA@r²SCAN dielectric matrix at one q-point with its ground state (8 atoms, 4 k-points, 803 empty bands, 150 eV screening cutoff): 15 s on 16 vCPUs (AMD EPYC).", "Our DFT code, DD-RSH-CAM single point (8 atoms, 75 k-points): 52 s on 16 vCPUs (AMD EPYC).", "Our DFT code, HSE06 single point (8 atoms, 75 k-points): 32 s on 16 vCPUs (AMD EPYC).", "Our DFT code, r²SCAN single point with band energies (8 atoms, 5×5×5 k-mesh, bands at 4 k-points): 8 s on 4 vCPUs (AMD EPYC).", "Our DFT code, r²SCAN DFPT Γ-point phonons, permittivity and Born charges with their ground state (8 atoms, 200 k-points, further k-points of its own for the field's response): 52 s on 16 vCPUs (AMD EPYC).", "pydefect, finite-size charge corrections, 39 runs: 2 to 3 s each on 4 vCPUs (AMD EPYC), summing to 1.7 min.", "Its runs, timed or not, include those on the perfect crystal, and the semilocal search for the defect's structures."]}}